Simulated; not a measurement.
{"formula": "Ca2Ag3F8", "space_group": "C2/m", "property": "electric field gradients and quadrupole couplings", "method": {"name": "r²SCAN", "program": "dft", "known_error": "In our tests on 74 crystals, none a known magnet or with a U, 83 quadrupole couplings lay typically 10% from the measured ones, but small ones can be far off, and in four salts with nearly degenerate d orbitals Fe's Mössbauer splittings were mostly 1.6 to 3 times too large."}, "notes": ["The gradients are for atoms at rest. Vzz is the tensor's principal value of largest size. A coupling is the size of eQVzz/h, for the isotope's tabulated quadrupole moment Q (Stone, IAEA, INDC(NDS)-0833, 2021). A site's number counts its element's sites in the structure's order.", "The gradients are those of the magnetic state, whose order, uneven filling of the orbitals or slight distortion can give a site a gradient or an asymmetry that the structure's symmetry forbids. Where it makes a site's atoms differ, the largest is given. An NQR line leaves out the hyperfine field of that order, which would split it.", "The remaining notes are on the crystal's structure and ground state.", "Without a U, r²SCAN can turn an insulating oxide or halide with moments into a metal.", "r²SCAN can give a metal moments that are too large, or that the real one lacks, and can choose the wrong order."], "caution": "The crystal's structure or ground state is in some doubt; see the notes after the results.", "values": {"sites": {"Ag1": {"Vzz_1e21_V_per_m2": -8.81, "asymmetry": 0.57}, "Ag2": {"Vzz_1e21_V_per_m2": 5.65, "asymmetry": 0.45}, "Ca": {"Vzz_1e21_V_per_m2": -1.89, "asymmetry": 0.18, "Vzz_axis": "along c", "isotope": "43Ca", "quadrupole_coupling_size_MHz": 1.86, "highest_NQR_line_MHz": 0.397}, "F1": {"Vzz_1e21_V_per_m2": 5.2, "asymmetry": 0.69}, "F2": {"Vzz_1e21_V_per_m2": -1.32, "asymmetry": 0.63}, "F3": {"Vzz_1e21_V_per_m2": 6.82, "asymmetry": 0.42}}}, "structure": {"cell": {"a": 11.697, "b": 8.147, "c": 3.794, "beta": 97.08}, "sites": [["Ag", "2a", 0, 0, 0], ["Ag", "4h", 0, 0.2682, 0.5], ["Ca", "4i", 0.2665, 0, 0.9969], ["F", "4i", 0.1444, 0, 0.4548], ["F", "4i", 0.3782, 0, 0.5459], ["F", "8j", 0.1335, 0.2474, 0.9496]], "relaxed_in": "r²SCAN", "starting_structure": "a calculated one from the Alexandria database"}, "ground_state": {"method": "r²SCAN", "program": "dft", "energy_above_hull_meV_per_atom": 93, "magnetic_order": "ferromagnetic", "kind_of_order_is_decided_in_this_method": false}, "notes_on_the_results": {"notes": ["At Ag1, Ag2, F1, F2 and F3, a coarser mesh of k-points may change the gradient by up to a quarter, or by 0.04 × 10²¹ V/m² where it is small.", "The remaining notes are on the crystal's structure and ground state.", "The magnetic order is undecided, since the lowest states are too close to rank with confidence."]}, "run_times": {"this_property": ["r²SCAN single point with electric field gradients, 2 runs (13 atoms, spin-polarised): 50 s (504 k-points) and 90 s (1,152 k-points) on 16 vCPUs (AMD EPYC)."]}}